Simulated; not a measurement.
{"material": "amorphous SiO₂/largely crystalline HfO₂ with an oxide layer of 75% Tm and 25% C", "family": "dipole layers between amorphous silica and largely crystalline hafnia", "design": {"dopant": "Tm", "codopant": "C", "share": 25}, "added_cations_1e14_per_cm2": {"C": 1.81, "Tm": 5.44}, "method": "Learned potentials made this structure. NEP89 quenched the two films, and PET-MAD relaxed them, and then, with every mass set to 25 u, melted the middle of the stack at 5000 K, held it at 3200 K for 4.5 ps, cooled it to 1400 K in 9 ps and then to 100 K, and relaxed it. r²SCAN in our DFT code at 500 eV (PAW, Γ point, dipole correction) then relaxed it for up to 12 steps, towards 0.12 eV/Å. Atoms tagged 0 stayed where the potentials put them, and those tagged 2 moved as one body. The undoped stacks' and crystalline oxides' values were calculated beforehand in our DFT code, with the same PAW files. A threshold shift is the vacuum step of a blank, which is the same stack with a layer of HfO₂, less this stack's. The learned potential is poor for open 4f shells, so it melted Lu in place of Tm, and only the DFT relaxation tells the two apart. There Tm is trivalent, with its 4f electrons held in the core, so their levels are left out of the gap. In trials with C alone, no chain of bonds joined the silica to the hafnia in 12 of 16 cells. The shift of such a cell is that of two separate faces with the oxide between them, and not of a bonded gate stack. About half of the carbon was free CO₂.", "check_against_measurements": "This method missed its check: for six elements, differences between mean shifts were 0.32 V off, where 0.25 was allowed and predicting no change gives 0.44. That supports a large change's direction, and not its size. The other quantities are unchecked. No measured shift was compared for C. No measured shift was compared for Tm.", "limits": "There is no silicon channel, gate metal or fixed charge, and the layer was put at the interface by hand. The potentials have no explicit long-range electrostatics. PET-MAD's energies favour large dipoles more than r²SCAN's do, so it probably exaggerates differences between layers. The slab's free faces can set its gap. The melt's height is fixed by an assumed volume for each oxide, which the added thickness mostly repeats.", "note": "This is one small glass. Its step scatters from glass to glass by 0.6 to 1.2 V, depending on the layer, so only the mean of many is a prediction. A state's shares are as our DFT code divides it among the atoms, and another division would give other shares.", "caution": "Some of these results are doubtful; see the notes after them.", "zero_of_the_shifts": "The blank only adds HfO₂ to HfO₂, which should shift nothing, yet its vacuum step lies 0.26 ± 0.05 V from that of the stack with no layer, for an unknown cause. So the zero of these shifts is unsure by about that much, and those from the blank were mostly more negative than the measured ones.", "threshold_shift_of_all_cells_V": {"mean": -0.318, "standard_error": 0.092, "cells": 124, "mean_from_the_stack_with_no_layer": -0.047}, "r2SCAN": {"vacuum_step_hafnia_less_silica_eV": -1.556, "slab_gap_eV": 4.513, "highest_filled_state_shares": {"O": 0.96, "Si": 0.0, "Hf": 0.04, "C": 0.0, "Tm": 0.0}, "lowest_empty_state_shares": {"O": 0.41, "Si": 0.0, "Hf": 0.59, "C": 0.0, "Tm": 0.0}, "threshold_shift_V": 0.411, "largest_force_left_eV_per_angstrom": 0.237, "dopants": {"C": {"effective_coordination_number": 2.9, "oxygen_bond_angstrom": 1.278, "share_of_its_oxygens_on_Si": 0.17, "share_of_its_oxygens_on_Hf": 0.33}, "Tm": {"effective_coordination_number": 5.15, "oxygen_bond_angstrom": 2.185, "share_of_its_oxygens_on_Si": 0.36, "share_of_its_oxygens_on_Hf": 0.6}}, "Si_O_Si_bridges": 43, "oxygens_on_one_Si": 10, "O_O_bonds": 0}, "structure_from_the_learned_potentials": {"cell_angstrom": [10.5, 10.5, 29.0], "elements": "O O O O O O O O O Si O O Si Si O Si Si Si O O O O O O O Si O O O O O Si O O O O O O O O O O Si Si Si O Si O O O Si O O O Si Si O O Si Si Si O Si O Si Si O O Si O Si Si O Hf O O Hf Hf Hf O O Hf Hf O O O O Hf O O O O Hf Hf Hf Hf Hf O O O O Hf Hf O O O Hf O Hf O O O Hf Hf O O Hf O O Hf O Hf O O O Hf Hf O O O O O O Hf O O O O O O O O O O O O O C O O Tm O Tm O O Tm C O O O O Tm O Tm Tm", "tags": "011011101101010001010010001001110010000111001101111111010001000001001111211122121221111211221111112221122222122211212222221212211111221222121111111111111111111111111", "positions_angstrom": [[2.528, 2.356, 7.674], [2.252, 7.139, 10.797], [8.47, 2.295, 12.602], [9.384, 2.866, 5.402], [1.46, 2.442, 10.029], [8.382, 4.675, 11.716], [8.975, 0.877, 14.712], [5.701, 1.542, 8.06], [4.023, 2.18, 10.143], [2.094, 5.754, 11.643], [9.777, 0.232, 5.671], [0.636, 4.976, 11.462], [1.121, 2.605, 8.448], [7.387, 1.06, 15.028], [4.651, 5.591, 5.132], [5.046, 5.304, 8.286], [5.757, 1.38, 6.447], [10.131, 9.763, 9.613], [10.267, 6.33, 7.487], [8.644, 4.828, 17.909], [6.161, 8.542, 7.789], [0.676, 4.146, 8.292], [3.028, 4.522, 11.015], [8.3, 8.687, 6.12], [2.06, 7.514, 8.272], [2.782, 2.344, 6.056], [0.671, 2.394, 13.493], [6.246, 7.569, 5.346], [6.214, 5.723, 7.254], [9.36, 8.565, 10.4], [1.266, 9.455, 9.728], [9.637, 5.537, 11.239], [2.756, 3.814, 5.368], [6.211, 10.37, 5.972], [6.46, 1.99, 10.783], [10.495, 1.789, 7.607], [9.468, 9.701, 8.126], [2.093, 6.323, 5.963], [4.251, 1.66, 5.834], [3.897, 8.906, 9.457], [9.871, 0.646, 10.356], [6.272, 8.274, 10.473], [6.706, 8.83, 6.292], [8.045, 3.649, 5.988], [2.384, 8.278, 9.631], [6.445, 1.218, 13.622], [3.29, 5.213, 5.95], [6.484, 6.385, 12.469], [8.187, 5.044, 14.219], [4.84, 6.584, 9.206], [2.791, 2.931, 10.831], [5.589, 3.992, 9.112], [7.772, 8.664, 12.555], [9.634, 6.834, 12.209], [1.117, 7.121, 7.001], [6.872, 2.282, 12.365], [1.428, 1.684, 5.407], [7.371, 4.934, 5.16], [9.78, 4.975, 8.253], [7.285, 5.038, 12.852], [6.162, 5.963, 5.649], [6.855, 2.518, 6.011], [9.676, 9.382, 6.555], [8.59, 4.231, 7.428], [10.389, 1.69, 5.975], [5.33, 8.14, 9.173], [3.717, 4.89, 7.48], [0.492, 8.458, 6.31], [6.357, 7.984, 12.079], [9.327, 5.561, 9.663], [5.497, 2.406, 9.484], [9.294, 8.402, 12.016], [3.465, 9.088, 23.868], [3.453, 4.134, 18.47], [10.492, 4.573, 15.765], [5.35, 7.965, 18.098], [1.716, 2.687, 23.438], [1.717, 7.936, 23.436], [5.06, 6.579, 16.6], [6.968, 6.647, 23.804], [1.906, 2.823, 18.1], [3.465, 5.272, 22.338], [5.216, 7.935, 23.436], [1.109, 8.02, 18.02], [4.971, 2.825, 17.852], [5.182, 5.401, 18.354], [8.441, 7.542, 17.847], [10.47, 0.022, 22.337], [10.383, 5.942, 20.126], [1.642, 5.281, 18.24], [10.464, 3.838, 23.862], [5.215, 9.402, 22.048], [0.126, 3.922, 17.756], [5.26, 1.536, 19.612], [8.769, 1.419, 19.807], [0.006, 0.393, 17.12], [5.305, 6.814, 19.808], [10.14, 2.81, 19.38], [10.467, 6.648, 23.804], [3.468, 1.398, 23.81], [1.717, 4.151, 22.046], [3.562, 9.383, 18.145], [1.842, 1.489, 19.712], [8.718, 9.406, 22.044], [1.718, 1.425, 21.856], [8.72, 6.677, 21.85], [8.716, 2.685, 23.431], [10.467, 9.089, 23.862], [6.77, 3.651, 17.482], [6.963, 3.836, 23.857], [5.213, 1.423, 21.85], [6.967, 1.396, 23.801], [8.467, 6.445, 19.564], [1.744, 6.662, 19.674], [5.216, 6.674, 21.853], [1.82, 0.173, 18.012], [5.214, 2.686, 23.431], [8.716, 4.154, 22.043], [8.722, 1.426, 21.848], [10.466, 5.271, 22.336], [1.719, 6.673, 21.853], [6.966, 0.02, 22.335], [7.145, 2.574, 19.208], [3.466, 3.839, 23.864], [0.081, 0.39, 20.236], [6.965, 5.271, 22.336], [3.466, 0.021, 22.342], [6.529, 5.211, 16.28], [0.445, 6.941, 16.164], [7.399, 2.523, 15.883], [3.379, 5.469, 20.172], [3.431, 0.226, 20.118], [1.719, 9.4, 22.044], [8.718, 7.938, 23.432], [5.162, 0.065, 18.227], [3.466, 6.646, 23.808], [10.467, 1.397, 23.808], [5.214, 4.152, 22.042], [7.041, 7.909, 19.982], [6.967, 9.087, 23.861], [6.972, 0.24, 20.188], [6.275, 3.746, 12.802], [6.902, 5.4, 20.227], [3.338, 7.968, 19.57], [3.581, 2.759, 19.985], [3.79, 8.585, 16.255], [10.263, 9.389, 12.79], [1.907, 2.761, 13.402], [3.498, 5.368, 16.351], [2.575, 2.269, 12.365], [1.843, 5.487, 15.092], [6.742, 10.391, 15.902], [10.006, 0.881, 12.379], [2.448, 3.482, 14.242], [8.867, 0.178, 18.155], [5.329, 9.217, 14.846], [0.601, 8.001, 16.829], [0.212, 9.094, 16.258], [6.439, 7.575, 15.483], [10.257, 2.239, 16.585], [5.164, 8.647, 12.892], [8.328, 6.324, 16.016], [2.32, 6.067, 13.186], [7.097, 9.313, 18.332], [9.333, 3.132, 14.698]]}, "structure_after_r2SCAN": {"cell_angstrom": [10.5, 10.5, 29.0], "elements": "O O O O O O O O O Si O O Si Si O Si Si Si O O O O O O O Si O O O O O Si O O O O O O O O O O Si Si Si O Si O O O Si O O O Si Si O O Si Si Si O Si O Si Si O O Si O Si Si O Hf O O Hf Hf Hf O O Hf Hf O O O O Hf O O O O Hf Hf Hf Hf Hf O O O O Hf Hf O O O Hf O Hf O O O Hf Hf O O Hf O O Hf O Hf O O O Hf Hf O O O O O O Hf O O O O O O O O O O O O O C O O Tm O Tm O O Tm C O O O O Tm O Tm Tm", "tags": "011011101101010001010010001001110010000111001101111111010001000001001111211122121221111211221111112221122222122211212222221212211111221222121111111111111111111111111", "positions_angstrom": [[2.528, 2.356, 7.674], [2.202, 7.11, 10.757], [8.372, 2.259, 12.584], [9.384, 2.866, 5.402], [1.437, 2.433, 10.028], [8.283, 4.666, 11.599], [8.757, 0.901, 14.809], [5.701, 1.542, 8.06], [4.0, 2.194, 10.221], [2.019, 5.768, 11.65], [9.777, 0.232, 5.671], [0.554, 4.972, 11.496], [1.121, 2.605, 8.448], [7.118, 1.165, 14.951], [4.651, 5.591, 5.132], [5.046, 5.304, 8.286], [5.757, 1.38, 6.447], [10.105, 9.758, 9.608], [10.267, 6.33, 7.487], [8.214, 5.066, 17.592], [6.161, 8.542, 7.789], [0.676, 4.146, 8.292], [2.961, 4.504, 11.104], [8.3, 8.687, 6.12], [2.06, 7.514, 8.272], [2.782, 2.344, 6.056], [0.518, 2.386, 13.671], [6.246, 7.569, 5.346], [6.214, 5.723, 7.254], [9.265, 8.614, 10.4], [1.228, 9.43, 9.761], [9.566, 5.543, 11.219], [2.756, 3.814, 5.368], [6.211, 10.37, 5.972], [6.454, 1.916, 10.688], [10.495, 1.789, 7.607], [9.468, 9.701, 8.126], [2.093, 6.323, 5.963], [4.251, 1.66, 5.834], [3.871, 8.912, 9.452], [9.866, 0.678, 10.29], [6.298, 8.304, 10.387], [6.706, 8.83, 6.292], [8.045, 3.649, 5.988], [2.363, 8.271, 9.632], [6.288, 1.172, 13.474], [3.29, 5.213, 5.95], [6.286, 6.359, 12.284], [7.988, 5.11, 14.034], [4.82, 6.589, 9.195], [2.733, 2.919, 10.885], [5.548, 3.986, 9.122], [7.639, 8.595, 12.561], [9.535, 6.85, 12.174], [1.117, 7.121, 7.001], [6.786, 2.246, 12.256], [1.428, 1.684, 5.407], [7.371, 4.934, 5.16], [9.78, 4.975, 8.253], [7.112, 5.031, 12.668], [6.162, 5.963, 5.649], [6.855, 2.518, 6.011], [9.676, 9.382, 6.555], [8.59, 4.231, 7.428], [10.389, 1.69, 5.975], [5.302, 8.147, 9.14], [3.717, 4.89, 7.48], [0.492, 8.458, 6.31], [6.233, 7.978, 11.977], [9.326, 5.601, 9.641], [5.445, 2.397, 9.462], [9.164, 8.418, 12.001], [3.046, 9.204, 23.404], [3.092, 4.284, 18.018], [10.226, 4.692, 15.609], [4.943, 8.096, 17.676], [1.297, 2.804, 22.974], [1.298, 8.053, 22.971], [4.739, 6.756, 16.175], [6.549, 6.763, 23.34], [1.475, 3.104, 17.714], [3.046, 5.389, 21.873], [4.797, 8.052, 22.972], [0.925, 8.258, 17.539], [4.599, 2.977, 17.428], [4.9, 5.52, 17.933], [8.062, 7.768, 17.503], [10.051, 0.139, 21.873], [10.014, 5.968, 19.573], [1.343, 5.578, 17.713], [10.045, 3.954, 23.397], [4.796, 9.519, 21.584], [-0.286, 4.248, 17.66], [4.824, 1.658, 19.147], [8.413, 1.562, 19.345], [-0.53, 0.595, 16.548], [4.912, 6.966, 19.366], [9.888, 2.972, 19.252], [10.048, 6.765, 23.34], [3.048, 1.514, 23.346], [1.298, 4.268, 21.582], [3.017, 9.566, 17.731], [1.362, 1.68, 19.246], [8.299, 9.523, 21.58], [1.299, 1.541, 21.392], [8.3, 6.794, 21.386], [8.297, 2.802, 22.966], [10.048, 9.206, 23.398], [6.348, 3.93, 17.179], [6.544, 3.952, 23.393], [4.794, 1.54, 21.386], [6.548, 1.513, 23.337], [8.059, 6.622, 19.168], [1.393, 6.845, 19.233], [4.797, 6.791, 21.388], [1.354, 0.445, 17.529], [4.795, 2.802, 22.967], [8.296, 4.271, 21.579], [8.303, 1.543, 21.384], [10.047, 5.388, 21.872], [1.3, 6.79, 21.388], [6.547, 0.136, 21.871], [6.787, 2.716, 18.773], [3.047, 3.955, 23.399], [-0.345, 0.461, 19.798], [6.546, 5.388, 21.871], [3.047, 0.137, 21.877], [6.214, 5.424, 15.846], [-0.103, 7.163, 15.871], [7.051, 2.677, 15.611], [2.986, 5.614, 19.708], [2.969, 0.353, 19.662], [1.3, 9.517, 21.58], [8.298, 8.055, 22.968], [4.658, 0.207, 17.776], [3.047, 6.763, 23.343], [10.048, 1.513, 23.343], [4.795, 4.269, 21.577], [6.6, 8.051, 19.603], [6.548, 9.204, 23.397], [6.569, 0.385, 19.721], [6.151, 3.705, 12.632], [6.513, 5.528, 19.786], [2.957, 8.136, 19.173], [3.179, 2.878, 19.532], [3.404, 8.726, 15.83], [10.088, 9.446, 12.785], [1.719, 2.825, 13.429], [3.267, 5.425, 16.031], [2.319, 2.218, 12.382], [1.488, 5.686, 15.024], [6.429, 10.499, 15.774], [10.012, 0.938, 12.291], [2.283, 3.668, 14.102], [8.507, 0.234, 17.742], [4.974, 9.476, 14.53], [0.311, 8.248, 16.384], [0.135, 9.323, 15.736], [6.132, 7.835, 15.149], [9.627, 2.519, 16.648], [4.981, 8.689, 12.64], [7.981, 6.623, 15.661], [2.186, 6.205, 13.16], [6.65, 9.487, 17.925], [9.069, 3.281, 14.622]]}, "notes_on_the_results": {"known_limit": "Where our DFT code holds a lanthanide's 4f shell in the core, it uses pslibrary's PAW files with an added f projector. That projector was set by agreement with VASP, so a repeat in VASP isn't wholly independent. "}, "run_times": ["melt and quench of 2 cells with the learned potential PET-MAD, 64 runs (165 atoms): 2,733 to 6,020 s each on 4 vCPUs (AMD EPYC).", "r²SCAN relaxation in our DFT code, 126 runs (165 atoms): 150 to 1,183 s each on 16 vCPUs (AMD EPYC, Intel Xeon).", "HSE06 single point in our DFT code, 4 runs (165 atoms): 540 to 1,807 s each on 16 vCPUs (AMD EPYC, Intel Xeon)."]}